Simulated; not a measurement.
{"formula": "CoRh6Ir5", "space_group": "Immm", "property": "Bader charges", "method": {"name": "r²SCAN, with Bader's analysis of the density", "program": "our DFT code", "known_error": "In our tests on over 100 crystals, our DFT code's and VASP's mean charges of an element differed by 0.01 e in the median, and by about 0.3 e at most, in perchlorates, where our DFT code's match a calculation with all the electrons."}, "notes": ["Sites are numbered by element in the order of the structure's list, and are given only where an element's atoms differ by 0.05 e or more.", "A Bader charge is not an oxidation state: in a salt it's usually smaller, and in an alloy it also counts how the atoms share the space.", "Our own script averages the atoms' charges, and gives any maximum of the density on a bond between two like atoms of a non-metal or metalloid to those atoms.", "Electrons between the atoms, as in an electride, count as an atom's unless the density has a maximum there.", "The values leave out spin–orbit coupling.", "The remaining notes are on the crystal's structure and ground state.", "r²SCAN puts the magnetic metals Cr, Fe and Co too low in energy beside many of their compounds, so one that has been made can seem unstable, most of all where that element is among its competing phases.", "r²SCAN can give a metal moments that are too large, or that the real one lacks, and can choose the wrong order."], "structure": {"cell": {"a": 3.794, "b": 7.633, "c": 11.381}, "sites": [["Co", "2a", 0, 0, 0], ["Rh", "4h", 0, 0.2514, 0.5], ["Rh", "8l", 0, 0.2485, 0.1653], ["Ir", "2d", 0.5, 0, 0.5], ["Ir", "4i", 0, 0, 0.3312], ["Ir", "4j", 0.5, 0, 0.1647]], "relaxed_in": "r²SCAN", "starting_structure": "a calculated one from the Alexandria database"}, "values": {"mean_charges_e": {"Co": 0.51, "Rh": 0.04, "Ir": -0.15}, "charges_of_unlike_sites_e": {"Ir1": -0.1, "Ir2": -0.11, "Ir3": -0.21}, "mean_basin_volumes_Å3": {"Co": 10.0, "Rh": 13.3, "Ir": 15.1}}, "ground_state": {"method": "r²SCAN", "program": "our DFT code", "energy_above_hull_meV_per_atom": 25, "magnetic_order": "antiferromagnetic"}, "run_times": {"this_property": ["Our DFT code, r²SCAN single point with Bader charges (24 atoms, 270 k-points, spin-polarised): 3.2 min on 16 vCPUs (Intel Xeon)."]}}